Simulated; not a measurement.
{"formula": "SrZnOS", "space_group": "P2_12_12_1", "property": "Bader charges", "method": {"name": "r²SCAN, with Bader's analysis of the density", "program": "our DFT code", "known_error": "In our tests on over 100 crystals, our DFT code's and VASP's mean charges of an element differed by 0.01 e in the median, and by about 0.3 e at most, in perchlorates, where our DFT code's match a calculation with all the electrons."}, "notes": ["A Bader charge is not an oxidation state: in a salt it's usually smaller, and in an alloy it also counts how the atoms share the space.", "Our own script averages the atoms' charges, and gives any maximum of the density on a bond between two like atoms of a non-metal or metalloid to those atoms.", "The remaining notes are on the crystal's structure and ground state.", "The gap in r²SCAN is typically 20 to 30% too narrow, by our tests."], "structure": {"cell": {"a": 5.942, "b": 6.692, "c": 7.617}, "sites": [["Sr", "4a", 0.0978, 0.022, 0.1415], ["Zn", "4a", 0.0777, 0.6616, 0.8882], ["O", "4a", 0.1334, 0.208, 0.4156], ["S", "4a", 0.1126, 0.3186, 0.8473]], "relaxed_in": "r²SCAN", "starting_structure": "a calculated one from the Open Quantum Materials Database"}, "values": {"mean_charges_e": {"Sr": 1.57, "Zn": 1.06, "O": -1.39, "S": -1.25}, "mean_basin_volumes_Å3": {"Sr": 18.0, "Zn": 11.8, "O": 15.2, "S": 30.6}}, "ground_state": {"method": "r²SCAN", "program": "our DFT code", "energy_above_hull_meV_per_atom": 42, "magnetic_order": "none"}, "notes_on_the_results": {"notes": ["The remaining notes are on the crystal's structure and ground state.", "The crystal lies 42 meV per atom above another structure of this formula, one from OQMD in space group P6_3mc."]}, "run_times": {"this_property": ["Our DFT code, r²SCAN single point with Bader charges (16 atoms, 144 k-points): 55 s on 4 vCPUs (Intel Xeon)."]}}